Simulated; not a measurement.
{"formula": "LaCo2", "space_group": "P6/mmm", "property": "magnetocrystalline anisotropy and orbital moments", "method": {"name": "r²SCAN with spin–orbit coupling, in the projected form, by second variation, summed by tetrahedra", "program": "dft", "known_error": "On 20 ferromagnetic metals in our tests, given their measured structures and orders, it had the measured easy direction for 16 and the anisotropy constant within a factor of two for 10, but another order can reverse its sign. r²SCAN has no unique form for spins that can tilt. On 60 random magnets with small cells, in the DFT code but with smearing, older PAW data and coarser k-meshes, the spin–orbit part in its multicollinear form, which we trust less, differed from the projected form's by a median of 21%, and had the other sign for 6. In the projected form, second variation came within 10% of self-consistent runs for 56 of the 58 of those that had both."}, "notes": ["The anisotropy is for 0 K, and includes the dipolar energy. We haven't tested the orbital moments against measurements.", "The remaining notes are on the crystal's structure and ground state.", "r²SCAN puts the magnetic metals Cr, Fe and Co too low in energy beside many of their compounds, so one that has been made can seem unstable, most of all where that element is among its competing phases.", "r²SCAN can give a metal moments that are too large, or that the real one lacks, and can choose the wrong order."], "structure": {"cell": {"a": 3.971, "c": 4.34}, "sites": [["La", "1a", 0, 0, 0], ["Co", "2d", "1/3", "2/3", 0.5]], "relaxed_in": "r²SCAN", "starting_structure": "a calculated one from the Alexandria database"}, "values": {"anisotropy_constant_MJ_per_m3": -0.7, "anisotropy_energy_meV_per_magnetic_atom": -0.13, "easy_plane_at_right_angles_to": "c", "direction_is_clear_of_the_k_point_error": true, "orbital_moments_μB": {"spins along c": {"Co": 0.061}, "spins along a": {"Co": 0.07}}}, "ground_state": {"method": "r²SCAN", "program": "dft", "energy_above_hull_meV_per_atom": 52, "magnetic_order": "antiferromagnetic"}, "notes_on_the_results": {"notes": ["In the calculated order, spins are parallel out to 3.97 Å, and opposed in all of the Co–Co pairs at 4.34 Å and in none at 4.59 Å. The real crystal's pattern can be another.", "Spin–orbit coupling is added to the collinear state by second variation. In r²SCAN the spin moments within atomic spheres are Co ±1.70 μB.", "The spins lie in the plane at right angles to c. Along c they cost 0.130 meV per magnetic atom more, so K = −0.70 MJ/m³, to within about 0.02 from the k-points and how they are summed.", "In meV per magnetic atom, the energy along a less that along c is made of −0.076 from spin–orbit coupling in second variation with smearing, −0.006 from removing the smearing and −0.048 from the dipolar fields between the atoms (without a sample's shape). Half the change in each element's spin–orbit energy is La −0.075, Co −0.004. That splits what two elements cause together equally between them, and would add up to the first part if second order were exact.", "Orbital moments are means over a site's atoms, projected on orthogonalised (Löwdin) atomic orbitals, in second variation, and positive where parallel to the atom's spin.", "The dipolar part is summed over the spin density of the run without spin–orbit coupling. It leaves out each atom's field on itself, taking an atom to be all the points that lie nearest to it. With touching spheres as the atoms, it would be −0.053 meV per magnetic atom, in place of −0.048.", "In its projected form, r²SCAN sees the spin density only along the direction that is being tested, so a tilt of the spins away from that direction has no exchange field.", "The finest k-mesh has 4,000 points. The directions' energies are summed on it by tetrahedra, which have no smearing but converge more slowly with the k-mesh. The density, the spin and orbital moments and the elements' shares have a Gaussian smearing of 0.1 eV. The PAW data and the cutoff, of 561 eV, are the defaults of the DFT code."]}, "run_times": {"this_property": ["r²SCAN single point (6 atoms, 500 k-points, spin-polarised): 15 s on 4 vCPUs (Intel Xeon).", "NumPy and SciPy, dipolar sum over the spin density: 4 s on 4 vCPUs (Intel Xeon).", "r²SCAN single point with force-theorem magnetic anisotropy, continued from the converged state (6 atoms, 500 k-points, 4,000-point k-mesh for the non-self-consistent bands, spin-polarised): 2.3 min on 4 vCPUs (Intel Xeon).", "Together these used 10 vCPU-minutes."]}}